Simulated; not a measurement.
{"formula": "TbMn4Al8", "space_group": "I4/mmm", "property": "altermagnetism and spin splitting", "method": {"name": "r²SCAN", "program": "our DFT code", "known_error": "Its classing of a given order agreed with a second analysis for all 137 antiferromagnets in our tests, so it is as sure as the calculated order and structure."}, "notes": ["The class leaves out the moments of the 4f electrons that are held in the core, and so holds only while those have no order of their own.", "The remaining notes are on the crystal's structure and ground state.", "Tb is calculated as trivalent, with its 4f electrons held in the core, so their moment and levels are left out. Its PAW file is pslibrary's, regenerated with an added f projector that was set by agreement with VASP.", "A non-collinear magnetic order, of which none was calculated, may be lower.", "r²SCAN can give a metal moments that are too large, or that the real one lacks, and can choose the wrong order."], "caution": "The crystal's structure or ground state is in some doubt; see the notes after the results.", "values": {"is_altermagnet_without_4f_moments": false, "largest_spin_moment_within_a_sphere_without_4f_moments_μB": 2.75, "best_other_order_less_best_altermagnet_meV_per_magnetic_atom": -66}, "structure": {"cell": {"a": 8.897, "c": 5.088}, "sites": [["Tb", "2a", 0, 0, 0], ["Mn", "8f", 0.25, 0.25, 0.25], ["Al", "8i", 0.3423, 0, 0], ["Al", "8j", 0.2787, 0.5, 0]], "relaxed_in": "r²SCAN", "starting_structure": "a calculated one from the Materials Project"}, "ground_state": {"method": "r²SCAN", "program": "our DFT code", "energy_above_hull_meV_per_atom": 0, "magnetic_order_without_4f_moments": "antiferromagnetic"}, "notes_on_the_results": {"notes": ["In the calculated order, spins are opposed in all of the Mn–Mn pairs at 2.54 Å. The real crystal's pattern can be another.", "It isn't an altermagnet, since a translation takes one spin's atoms to the other's, which makes the two spins' bands the same at every k-point. Of the orders that were searched, the best altermagnet lies 66 meV per Mn higher. That compares the best order of each sort on the structure and k-points of the search's rougher runs, and so leaves out what each gains by relaxing.", "The remaining notes are on the crystal's structure and ground state.", "Against the structure on which the magnetic orders were first compared, the lowest one's relaxation strains the crystal by up to 2.2% and shifts atoms by up to 0.04 Å."]}}